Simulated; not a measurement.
{"series": "The resistance of the (20-23) twin boundary in WC type conductors", "what_changes": "the conductor, and with it any crystal structure and the boundary's lowest form, such as which element lies on its plane", "about": "These values are gathered from the members' own records, and the series may have further members that aren't given here. A pair of members is compared in the methods that have both. The methods disagree on it if two put it in opposite orders, each by more than any stated margin, and it's otherwise too close to tell if one is within that margin. Signs are counted likewise. A percentage is null where the mean size is within the margin. Agreement between methods doesn't show that they're right.", "quantities": [{"quantity": "the specific resistance at 300 K, in fΩ m²", "methods_and_checks": [{"for": ["MoP (WC type)"], "about": "Landauer transmission from plane-wave DFT, in r²SCAN, PBEsol and LAK (the meta-GGA of Lebeda, Aschebrock and Kümmel), across one flat, ordered boundary that r²SCAN relaxed from potentials' proposals. The resistance leaves out the perfect crystals' ballistic one. We found no usable measurement of the resistance of a boundary or fault in such a compound. On elemental metals' clean boundaries this method missed its lab check, as in earlier studies, since real polycrystals resisted up to several times as much."}, {"for": ["TaN (WC type)", "WC (WC type)"], "about": "Landauer transmission from plane-wave DFT, in r²SCAN, PBEsol, LAK (the meta-GGA of Lebeda, Aschebrock and Kümmel) and PBEsol+SOC (with spin–orbit coupling), across one flat, ordered boundary that r²SCAN relaxed from potentials' proposals. The resistance leaves out the perfect crystals' ballistic one. We found no usable measurement of the resistance of a boundary or fault in such a compound. On elemental metals' clean boundaries this method missed its lab check, as in earlier studies, since real polycrystals resisted up to several times as much."}], "members": [{"member": "MoP (WC type)", "r²SCAN": 2.03, "PBEsol": 1.91, "LAK": 2.16}, {"member": "TaN (WC type)", "note": "Few or none of the search's random starts led straight to this form, so a lower one may well exist. In r²SCAN, PBEsol, LAK and PBEsol+SOC: a crystal has few channels. In PBEsol+SOC: a crystal's potential in the slab strays from its bulk's by over 0.15 eV somewhere, so the slab may be too short. In PBEsol+SOC: the program warned of cutoff below recommended. In the transmission's longer slab r²SCAN leaves a force of 0.13 eV/Å on a relaxed atom.", "r²SCAN": 98.0, "PBEsol": 125.0, "LAK": 86.6, "PBEsol+SOC": 258.0}, {"member": "WC (WC type)", "r²SCAN": 5.82, "PBEsol": 5.07, "LAK": 5.99, "PBEsol+SOC": 5.55}], "agreement": {"margin": 0.02, "all methods": {"on_each_member's_sign": {"agree": 3, "disagree": 0}, "on_each_pair's_order": {"agree": 3, "disagree": 0}}, "PBEsol against r²SCAN": {"on_each_member's_sign": {"agree": 3, "disagree": 0}, "on_each_pair's_order": {"agree": 3, "disagree": 0}, "mean_difference": 8.71, "mean_absolute_difference_as_percent_of_the_mean_size": 26.3, "mean_absolute_difference_in_changes_between_members_as_percent_of_their_mean_size": 28.9}, "LAK against r²SCAN": {"on_each_member's_sign": {"agree": 3, "disagree": 0}, "on_each_pair's_order": {"agree": 3, "disagree": 0}, "mean_difference": -3.7, "mean_absolute_difference_as_percent_of_the_mean_size": 11.1, "mean_absolute_difference_in_changes_between_members_as_percent_of_their_mean_size": 12.1}, "PBEsol+SOC against r²SCAN": {"on_each_member's_sign": {"agree": 2, "disagree": 0}, "on_each_pair's_order": {"agree": 1, "disagree": 0}, "mean_difference": 79.9, "mean_absolute_difference_as_percent_of_the_mean_size": 154.4, "mean_absolute_difference_in_changes_between_members_as_percent_of_their_mean_size": 173.9}}}]}